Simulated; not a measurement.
{"formula": "RbKSiTe2S", "space_group": "C2/m", "property": "electric field gradients and quadrupole couplings", "method": {"name": "r²SCAN+rVV10", "program": "dft", "known_error": "In our tests on 74 crystals, 83 quadrupole couplings of various elements lay typically 10% from the measured ones, and within 25% four times in five, though small ones can be far off."}, "notes": ["The gradients are for atoms at rest. Vzz is the tensor's principal value of largest size. A coupling is the size of eQVzz/h, for the isotope's tabulated quadrupole moment Q (Stone, IAEA, INDC(NDS)-0833, 2021). A site's number counts its element's sites in the structure's order.", "Spin–orbit coupling is left out, which can move the gradients at and beside Te. In our tests it moved some heavy elements' by next to nothing, and Bi's in Bi₂Se₃ by over half.", "The remaining notes are on the crystal's structure and ground state.", "The gap in r²SCAN+rVV10 is typically 20 to 30% too narrow, by our tests."], "caution": "Some of these results are doubtful; see the notes after them.", "structure": {"cell": {"a": 14.475, "b": 7.124, "c": 10.524, "beta": 128.48}, "sites": [["Rb", "4i", 0.222, 0, 0.8336], ["K", "4i", 0.414, 0, 0.6447], ["Si", "4i", 0.1086, 0, 0.1713], ["Te", "4i", 0.1017, 0, 0.3984], ["Te", "4i", 0.3059, 0, 0.2435], ["S", "4g", 0, 0.2292, 0]], "relaxed_in": "r²SCAN+rVV10", "starting_structure": "a calculated one from the Open Quantum Materials Database"}, "values": {"sites": {"Rb": {"Vzz_1e21_V_per_m2": -2.92, "asymmetry": 1.0, "isotope": "87Rb", "quadrupole_coupling_size_MHz": 9.43, "highest_NQR_line_MHz": 5.44}, "K": {"Vzz_1e21_V_per_m2": -1.03, "asymmetry": 0.91, "Vzz_axis": "along b (towards a neighbouring Te)", "isotope": "39K", "quadrupole_coupling_size_MHz": 1.51, "highest_NQR_line_MHz": 0.851}, "Si": {"Vzz_1e21_V_per_m2": -2.4, "asymmetry": 0.84}, "Te1": {"Vzz_1e21_V_per_m2": 53.1, "asymmetry": 0.07}, "Te2": {"Vzz_1e21_V_per_m2": 51.7, "asymmetry": 0.07}, "S": {"Vzz_1e21_V_per_m2": -13.1, "asymmetry": 0.45, "isotope": "33S", "quadrupole_coupling_size_MHz": 22.0, "highest_NQR_line_MHz": 11.4}}}, "ground_state": {"method": "r²SCAN+rVV10", "program": "dft", "energy_above_hull_meV_per_atom": 17, "magnetic_order": "none"}, "notes_on_the_results": {"notes": ["Where the asymmetry is near 1, Vzz's sign and axis say little."]}, "run_times": {"this_property": ["r²SCAN+rVV10 single point with electric field gradients (12 atoms, 108 k-points): 13 s on 16 vCPUs (Intel Xeon)."]}}